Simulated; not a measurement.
{"formula": "HgZn3Te4", "space_group": "Pmn2_1", "property": "point defect", "of": {"defect": "N on Te's site", "site": ["Te", "4b", 0.2388, 0.6594, 0.3604]}, "method": {"name": "r²SCAN+rVV10 supercell at one k-point, searched from several starting structures in PBEsol, corrected for its size, and set against HSE06's band edges", "program": "VASP 6.6.1, with our DFT code for the band edges and the permittivity, and pydefect 0.10.1 for the correction", "known_error": "Twenty-four acceptors' levels were 0.26 eV from measured ones on average, and mostly too deep; formation energies were 0.5 eV off for Schottky and Frenkel pairs, nearly all in halides, and a like calculation of neutral oxygen vacancies was 0.8 eV off."}, "notes": ["N₂ is taken as no richer than at 1000 K and 1 bar, and all else is at 0 K.", "Only the nearest neighbours are listed, so longer bonds may be left out.", "The remaining notes are on the crystal's structure and ground state.", "Without spin–orbit coupling, a narrow gap in r²SCAN+rVV10 of a compound of Sb, Te, Hg or Tl can be too wide as well as too narrow.", "With spin–orbit coupling a gap in r²SCAN+rVV10 is usually too narrow, so it needn't be nearer the real one than the gap without."], "values": {"host_band_gap_eV": 1.64, "stable_charges": [0, -1], "transition_levels": [{"charges": "0/-1", "above_valence_band_eV": 0.05, "below_conduction_band_eV": 1.59, "kind": "shallow acceptor"}], "formation_energy_with_fermi_level_at_valence_band_top_eV": {"+1": 3.94, "0": 3.48, "-1": 3.52}, "formation_energy_with_fermi_level_in_mid_gap_eV": 2.7, "growth_for_these_energies": {"favours_the_defect": "most", "chemical_potentials_from_elements_at_0_K_eV": {"N": -1.03, "Te": -0.32}, "in_equilibrium_with": ["the phases into which the crystal would decompose, in its place", "elemental Hg", "N₂ gas at 1000 K and 1 bar", "solid HgTe from the Materials Project"]}}, "structure": {"cell": {"a": 8.719, "b": 7.549, "c": 7.193}, "sites": [["Hg", "2a", 0, 0.1658, 0], ["Zn", "2a", 0, 0.8273, 0.4953], ["Zn", "4b", 0.2496, 0.335, 0.4935], ["Te", "2a", 0, 0.1617, 0.3906], ["Te", "2a", 0, 0.8155, 0.8617], ["Te", "4b", 0.2388, 0.6594, 0.3604]], "relaxed_in": "r²SCAN+rVV10", "starting_structure": "a calculated one from the Alexandria database"}, "ground_state": {"method": "r²SCAN+rVV10", "program": "our DFT code", "energy_above_hull_meV_per_atom": 9, "magnetic_order": "none"}, "notes_on_the_results": {"notes": ["Charges from +1 to −1 were calculated, in a supercell of 48 atoms whose images lie 10.4 Å apart. There, at one mean-value k-point, away from Γ, VASP relaxed twelve defect structures with PBEsol, and then, with r²SCAN+rVV10, the best at each charge that the defect held. A relaxation stops, often at its first step in the second functional, once it is predicted to gain under 4 meV more in the first or 8 meV in the second, and that gain is counted. One that runs out of steps may have up to 50 meV left. The size correction (after Kumagai and Oba) uses a static permittivity of 11.6 to 12.3 by axis. Of three sites it is on the one that is lowest at a charge of −1, by 0.08 and 0.11 eV in PBEsol. Its other charges were started only there, and on another site its levels may differ.", "Aligned by the mean electrostatic potential, HSE06's valence-band top lies 0.24 eV below r²SCAN+rVV10's, and its conduction-band bottom 0.22 eV above r²SCAN+rVV10's, whose gap is 1.19 eV with the supercell's settings. These values leave out spin–orbit coupling, which narrows the ground state's gap by 0.25 eV. Unless it is said below, a deep level stays put while those edges move, so its depth changes by that edge's shift.", "The level (0/−1) is shallow: no deeper state of its hole was found by a search that began in PBEsol, and a hydrogen-like model with a calculated band mass of 0.51 free-electron masses binds it by roughly 0.049 eV. No positive state was found to be stable in the gap (though the crossing (+1/−1) lies only 0.21 eV inside the valence band).", "At a charge of −1, it has 3 Zn at 1.97 Å and 1 Hg at 2.26 Å, where Te had 3 Zn at 2.63 Å and 1 Hg at 2.82 Å.", "At a charge of +1 it or the atoms near it can rearrange, but the best such structure that was found misses being stable by 0.47 eV where it comes nearest: it has 3 Zn at 2.01 Å and 1 Te at 2.20 Å, where Te had 3 Zn at 2.63 Å and 1 Hg at 2.82 Å (of which 1 Hg is now 4.57 Å away), and lies 1.2 Å off the site, and one Hg atom has moved 0.9 Å towards the defect's site.", "These energies put the crystal 9 meV per atom above its competing phases of other formulas, which is within the functional's error, so it is taken as level with them, which narrows the chemical potentials' range or fixes them."]}, "run_times": {"this_property": ["Our DFT code, r²SCAN single point, 2 runs (16 atoms): 12 s (24 k-points) and 52 s (96 k-points) on 4 vCPUs.", "Our DFT code, r²SCAN single point with band energies (16 atoms, 24 k-points, bands at 54 k-points): 18 s on 16 vCPUs (AMD EPYC).", "Our DFT code, r²SCAN single point with band energies, 2 runs (16 atoms): 21 s (54 k-points, bands at 4 k-points) and 34 s (24 k-points, bands at 9 k-points) on 4 vCPUs.", "Our DFT code, HSE06 single point with band energies (16 atoms, 36 k-points, bands at 2 k-points): 2.8 min on 32 vCPUs (AMD EPYC).", "Our DFT code, r²SCAN DFPT Γ-point phonons, permittivity and Born charges with their ground state (16 atoms, 48 k-points, 180-point k-mesh for the density and further k-points of its own for the field's response): 13 min on 16 vCPUs (Intel Xeon).", "pydefect, finite-size charge corrections, 11 runs: 2 to 3 s each on 4 vCPUs (AMD EPYC), summing to 29 s.", "Its runs, timed or not, include those on the perfect crystal, and any on an element, but not those behind its hull of competing phases."]}}